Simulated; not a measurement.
{"formula": "Mg4InSn5", "space_group": "P4/mmm", "property": "optical response and colour of a metal", "method": {"name": "r²SCAN", "program": "dft", "known_error": "In our tests on 21 metals, its reflectance near 633 nm missed the measured one by 4 percentage points in the median, but by 19 to 28 in copper, TiN and AuAl₂, and in an earlier test by 38 in VN."}, "notes": ["The spectrum is that of independent particles, without local fields or spin–orbit coupling. The free electrons' damping isn't calculated, but taken as 0.1 eV. The transitions between bands are smeared by 0.1 eV, and their lifetimes, which would smooth peaks and dips, are left out.", "A reflectance is a flat surface's at normal incidence, and the colour is that of its mirror reflection in daylight. They and ε are means over polarisations. The film is free-standing and has that mean ε, and the sunlight is AM1.5G. The sphere is far smaller than the wavelength, and a value for a range is a mean over photon energy. The dip is the lowest clear local minimum from 390 to 750 nm, and its place is only rough.", "The lowest plasmon is taken as the first energy at which ε₁ rises through zero with an ε₂ under 2, or under 5 if that zero is sharp. The strongest peak of energy loss can lie far higher. Over 8 eV ε₁ often grazes zero, so the plasmon can be many eV wide, and another zero could have counted. Its energy hasn't been tested against measurement.", "The remaining notes are on the crystal's structure and ground state.", "r²SCAN puts grey tin, the reference for Sn, about 0.1 eV per atom too far below white tin, the metal (against the real difference in Mehl et al., arXiv:2010.07168). So a metal's formation energy can be about 0.1 eV too high for each Sn atom, as our fit to measured intermetallics also finds, with a wide scatter. That changes its energy above the hull only where elemental Sn is a competing phase."], "values": {"unscreened_plasma_energy_of_free_electrons_eV": 8.01, "least_unscreened_plasma_energy_over_polarisations_eV": 5.68, "polarisation_of_plasmon_and_onset": "across c", "lowest_plasmon_eV": 12.62, "interband_onset_eV": null, "reflectance_percent": {"450 nm": 82, "550 nm": 82, "633 nm": 76, "650 nm": 76}, "permittivity_at_633_nm": {"ε1": -23, "ε2": 27}, "dip_in_reflectance": {"wavelength_nm": 650, "reflectance_percent": 76}, "interband_ε2": {"0.5 eV": 132, "0.75 eV": 55, "1 eV": 43, "1.25 eV": 36, "1.5 eV": 26, "2 eV": 26, "3 eV": 8.2, "5 eV": 2.2}, "plasmonic_quality_−ε1/ε2_at_633_nm": 0.87, "colour_CIELAB": {"L*": 92, "a*": -2, "b*": 0, "C*": 2}, "sunlight_absorbed_by_an_opaque_piece_percent": 17, "daylight_through_a_10_nm_film_percent": 15, "width_of_hyperbolic_range_eV": 0.0, "absorption_of_a_small_sphere_in_water_um2_per_um3": {"400 to 700 nm": 8.3, "700 to 1350 nm": 1.6}, "mean_interband_ε2_from_800_to_2500_nm": 51}, "structure": {"cell": {"a": 3.289, "c": 22.469}, "sites": [["Mg", "2g", 0, 0, 0.2113], ["Mg", "2g", 0, 0, 0.4041], ["In", "1a", 0, 0, 0], ["Sn", "1d", 0.5, 0.5, 0.5], ["Sn", "2h", 0.5, 0.5, 0.1158], ["Sn", "2h", 0.5, 0.5, 0.3077]], "relaxed_in": "r²SCAN", "starting_structure": "a calculated one from the Alexandria database"}, "ground_state": {"method": "r²SCAN", "program": "dft", "energy_above_hull_meV_per_atom": 119, "magnetic_order": "none"}, "notes_on_the_results": {"notes": ["The free electrons' plasma energy is 8.01 eV (9.0 across c and 5.7 along c). The plasmon is given for light polarised across c, where the crystal conducts best. With the transitions between bands, the lowest plasmon lies at 12.62 eV, where that polarisation's ε₁ rises through zero and ε₂, with the free electrons' part, is 0.12.", "Up to 8 eV, the mean ε₂ of the transitions between bands has a local peak of 11 at 3.4 eV. For light polarised across c, the ε₂ of the transitions between bands is already over 1 at 0.3 eV, the lowest energy that is looked at, so no onset is given. A clear window, in which it stays under 1 just above the plasmon, is looked for only where the plasmon lies under 5 eV.", "The absorption of a small sphere of it in water has no strong, clear peak between 0.5 and 5 eV, but rises to 65 μm² per μm³ by 5 eV. The sphere's plasmon needs ε₁ near −3.5 and a small ε₂."]}, "run_times": {"this_property": ["r²SCAN single point with independent-particle optics (10 atoms, 242 k-points, 134 bands, k·p interpolation between the k-points): 2.8 min on 4 vCPUs (AMD EPYC)."]}}